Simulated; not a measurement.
{"formula": "Mg2ZnTeO6", "space_group": "R3", "property": "electronic permittivity and Born charges", "method": {"name": "HSE06 perturbation theory, with the ions held, on the structure from r²SCAN", "program": "dft", "known_error": "In our tests of HSE06 on 19 crystals without moments, the electronic permittivity was typically 2% from the measured one, and at worst 35% too low."}, "notes": ["The indices and the reflectance, at normal incidence, hold well below the gap and above the vibrations, and the polarisability is by Clausius and Mossotti's relation. A single permittivity is a mean over directions, and the single index and the reflectance follow from the mean electronic permittivity. The principal indices are listed lowest first, and the birefringence is their spread.", "Tensors have x along a and y in the plane of a and b, and a Born tensor is that of the atom at its site's listed position, with a row for each direction of the field. An element's sites are numbered in the structure's order.", "The structure's stability wasn't tested in HSE06.", "The values leave out spin–orbit coupling.", "The remaining notes are on the crystal's structure and ground state.", "The gap in r²SCAN is typically 20 to 30% too narrow, by our tests."], "values": {"electronic_permittivity": 3.45, "refractive_index": 1.86, "principal_refractive_indices": [1.853, 1.859, 1.859], "birefringence": 0.006, "reflectance_below_the_gap": 0.09, "electronic_polarisability_Å3_per_formula_unit": 11.5, "electronic_permittivity_tensor": [[3.46, 0, 0], [0, 3.46, 0], [0, 0, 3.43]], "born_charges_e": [{"site": "Mg1", "mean": 2.02, "tensor": [[2.22, -0.07, 0], [0.07, 2.22, 0], [0, 0, 1.61]]}, {"site": "Mg2", "mean": 2.15, "tensor": [[2.05, 0.22, 0], [-0.22, 2.05, 0], [0, 0, 2.37]]}, {"site": "Zn", "mean": 2.54, "tensor": [[2.5, -0.32, 0], [0.32, 2.5, 0], [0, 0, 2.61]]}, {"site": "Te", "mean": 4.87, "tensor": [[4.91, 0.41, 0], [-0.41, 4.91, 0], [0, 0, 4.8]]}, {"site": "O1", "mean": -1.93, "tensor": [[-1.73, 0.14, 0.01], [0.22, -2.14, -0.48], [-0.03, -0.45, -1.91]]}, {"site": "O2", "mean": -1.94, "tensor": [[-1.78, 0.11, 0.22], [0.18, -2.14, -0.4], [0.32, -0.52, -1.89]]}]}, "structure": {"cell": {"a": 5.161, "c": 13.894}, "sites": [["Mg", "3a", 0, 0, 0], ["Mg", "3a", 0, 0, 0.49], ["Zn", "3a", 0, 0, 0.2162], ["Te", "3a", 0, 0, 0.6953], ["O", "9b", 0.001, 0.7099, 0.6043], ["O", "9b", 0.0299, 0.3351, 0.7639]], "relaxed_in": "r²SCAN", "starting_structure": "a calculated one from the Alexandria database"}, "ground_state": {"method": "r²SCAN", "program": "dft", "energy_above_hull_meV_per_atom": 25, "magnetic_order": "none"}, "run_times": {"this_property": ["HSE06 single point (10 atoms, 3×3×3 k-mesh): 8 s on 16 vCPUs (AMD EPYC).", "HSE06 DFPT permittivity and Born charges with their ground state (10 atoms, 3×3×3 k-mesh, further k-points of its own for the field's response): 26 s on 16 vCPUs (AMD EPYC).", "Together these used 9.1 vCPU-minutes."]}}